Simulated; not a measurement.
{"formula": "NaOsO3", "space_group": "Pnma", "property": "the elastic constants, and the bulk, shear and Young's moduli", "method": {"name": "small strains, starting from the crystal as relaxed in vdW-DF2", "program": "VASP 6.6.1", "run_in": "vdW-DF2", "as_run": ["VASP strained the relaxed crystal, in vdW-DF2."], "in_general": "The cell is strained slightly along each independent direction, its atoms are relaxed, and the elastic constants are read from the stresses, in the ground state's own method and magnetic order. The moduli are Hill's means for a dense polycrystal at 0 K. They say how a perfect crystal gives at first, and nothing of when it yields or breaks. Our DFT code, VASP or ABINIT gives the forces and stresses, and our own scripts fit the constants to them. Outside our DFT code they also relax the atoms, and they correct VASP's stress for its cutoff."}, "notes": ["VASP strained the relaxed crystal, in vdW-DF2."], "structure": {"cell": {"a": 5.503, "b": 7.737, "c": 5.429}, "sites": [["Na", "4c", 0.0409, 0.25, 0.4899], ["Os", "4a", 0, 0, 0], ["O", "4c", 0.4843, 0.25, 0.5913], ["O", "8d", 0.2054, 0.5461, 0.7033]], "relaxed_in": "vdW-DF2", "starting_structure": "a calculated one from the Materials Project"}, "values": {"bulk_modulus_in_GPa": 143, "shear_modulus_in_GPa": 83, "Young's_modulus_in_GPa": 209}, "notes_on_the_results": {"notes": ["Elastic constants in GPa (atoms relaxed under strains of about 1%, x along a and y in the plane of a and b): C₁₁ = 251, C₁₂ = 69.8, C₁₃ = 124, C₂₂ = 312, C₂₃ = 52.9, C₃₃ = 236, C₄₄ = 62.8, C₅₅ = 124, C₆₆ = 67.6.", "A polycrystal, by Hill's mean: bulk modulus 143 GPa, shear modulus 83.2 GPa, Young's modulus 209 GPa, Poisson's ratio 0.26."]}, "run_times": {"this_calculation": ["The learned potential PET-OMat, finite-difference Hessian to precondition DFT's relaxation, 7 runs (20 atoms): 9 to 14 s each on 4 vCPUs (AMD EPYC), summing to 82 s.", "VASP, vdW-DF2 relaxation in a fixed cell for the elastic constants, 7 runs (20 atoms, 968 k-points, spin-polarised): from 40 min (2 steps) to 2.0 h (3 steps) on 32 vCPUs, summing to 9.6 h.", "VASP, vdW-DF2 single point for the elastic constants (20 atoms, 968 k-points, spin-polarised): 19 min on 32 vCPUs (AMD EPYC).", "Together these used 318 vCPU-hours."]}}